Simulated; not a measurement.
{"formula": "AuAsF6", "space_group": "F-43m", "property": "relaxed structure and formation energy", "method": {"name": "r²SCAN", "program": "our DFT code", "known_error": "On oxides and halides in our tests, it missed measured formation enthalpies by 0.07 eV per atom and volumes by 1% on average. Its competing phases and elements may have used any of our builds. Put on one zero, their energies agreed within 0.13 meV per atom in nine of ten, but about one magnetic run in fifty ended in another state."}, "notes": ["A learned potential took the relaxation's first steps, and DFT finished it. No distortion of lower symmetry was looked for, except any that an order of spins or orbitals brings, so the crystal may be unstable against one.", "The values with spin–orbit coupling rest on a further run, with no atom moved. All the others leave it out. In our tests on six compounds, our DFT code and VASP differed by 0.01 eV per atom on average in the coupling's effect on the formation energy.", "The hull is built from a list of measured and predicted phases of these elements, in the same method. Most of those were relaxed by a learned potential and then loosely by DFT, which in a few left the potential's cell as it was.", "In our tests the cohesive energies of 22 transition metals missed by 0.4 eV per atom on average, and a compound carries its elements' errors in proportion.", "The formation energy is relative to fcc Au, black As (not its usual form) and F₂ molecules.", "In our tests on compounds of Rh, Ir, Pd, Pt or Au with oxygen or a halogen, the gap in r²SCAN was typically 30 to 50% narrower than HSE06's, which may itself be too wide.", "With spin–orbit coupling a gap in r²SCAN is usually too narrow, so it needn't be nearer the real one than the gap without."], "structure": {"cell": {"a": 7.82}, "sites": [["Au", "4a", 0, 0, 0], ["As", "4c", 0.25, 0.25, 0.25], ["F", "24g", 0.0271, 0.25, 0.25]], "relaxed_in": "r²SCAN", "before_relaxation": {"source": "a calculated one from the Open Quantum Materials Database", "space_group": "F-43m", "cell": {"a": 7.451}, "sites": [["Au", "4a", 0, 0, 0], ["As", "4c", 0.25, 0.25, 0.25], ["F", "24g", 0.0127, 0.25, 0.25]]}}, "values": {"formation_energy_eV_per_atom": -1.789, "energy_above_hull_meV_per_atom": 83, "cohesive_energy_eV_per_atom": 3.23, "band_gap_eV": 1.54, "gap_is_direct": false, "least_direct_gap_eV": 2.07, "density_g_per_cm3": 5.36, "volume_Å3_per_atom": 14.94, "magnetic_order": "none", "formation_energy_with_spin_orbit_eV_per_atom": -1.767, "band_gap_with_spin_orbit_eV": 0.99, "least_direct_gap_with_spin_orbit_eV": 1.46, "dimensions_of_bonding": 3, "is_polar": false, "nearest_neighbours_Å": {"As–F": 1.74, "Au–F": 2.77}, "neighbours": {"Au": "12 F at 2.77 Å [AuF₁₂ cuboctahedron]", "As": "6 F at 1.74 Å [AsF₆ octahedron]", "F": "1 As at 1.74 Å and 2 Au at 2.77 Å"}, "lowest_mixture_of_other_formulas": [{"formula": "Au(AsF6)2", "space_group": "P-1", "share_of_atoms": 0.938, "formation_energy_eV_per_atom": -1.997, "structure_is_by_analogy": true}, {"formula": "Au", "share_of_atoms": 0.062}], "energy_above_that_mixture_meV_per_atom": 83}, "notes_on_the_results": {"notes": ["Through its 12 F, Au shares faces with 4 As, and corners with 12 Au. Through its 6 F, As shares faces with 4 Au.", "Another structure of this formula, one built by analogy with a form of AgAsF₆, in space group Fm-3m, lies 15 meV per atom above the crystal.", "No moments survive from a start with parallel spins.", "The band gap is indirect, from W to Γ. The least direct gap lies at Γ."]}, "run_times": {"relaxation_and_ground_state": ["The learned potential PET-MAD, first guess at the structure, which DFT may not use (8 atoms): 14 s on 4 vCPUs (AMD EPYC).", "Our DFT code, r²SCAN single point, 2 runs (8 atoms, 4×4×4 k-mesh): 5 s and 6 s (spin-polarised) on 4 vCPUs (AMD EPYC).", "Our DFT code, r²SCAN relaxation, 2 runs (8 atoms): 7 s (4×4×4 k-mesh, 6 steps) and 11 s (7×7×7 k-mesh, 2 steps) on 4 vCPUs (AMD EPYC).", "Our DFT code, r²SCAN single point with band energies, 2 runs (8 atoms, 4×4×4 k-mesh): 5 s (bands at 17 k-points) and 10 s (bands at 33 k-points) on 4 vCPUs (AMD EPYC).", "Our DFT code, r²SCAN+SOC single point with band energies (8 atoms, 4×4×4 k-mesh, bands at 8 k-points): 9 s on 4 vCPUs (AMD EPYC).", "Our DFT code, r²SCAN+SOC single point with band energies (8 atoms, 4×4×4 k-mesh, with a search for the band edges over many further k-points): 5 s on 16 vCPUs (AMD EPYC).", "Together these used 5.8 vCPU-minutes."]}}